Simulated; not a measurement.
{"film": "amorphous InGaZnO₄", "defect": "one H in an oxygen vacancy", "method": "Plane-wave PAW DFT in VASP 6.6.1, with the potentials In_d, Ga_d_GW, Zn, O and H, at 450 eV, in a periodic amorphous cell of about 72 metal atoms, made self-consistent at the one k-point (¼, ¼, ¼). Each run begins with a rough one in PBEsol, which in a charged cell gives a BRMIX warning, as it starts from neutral atoms. Every run is a single point at a structure that r²SCAN relaxed in our DFT code, in a cell that a learned potential had quenched. A defect's structure is a minimum from a search about one site. It needn't be the lowest there, nor its charge the stable one. The cell has one defect for about 100 O, and a uniform background cancels any charge. Its O are matched to the perfect film's by the least movement, which also names any vacant site, and a distance from the defect is from the nearest of that site and its H. r²SCAN and LAK are meta-GGAs, and HSE06 is a screened hybrid. A shift is a core electron's binding energy, as XPS sees it, less its element's mean in the perfect cell. An initial-state shift has no hole, and is that of the depth of r²SCAN's 1s level, for the metals too. A shift with the hole comes from the cost in total energy of taking an electron from one atom's O 1s, In 3d, Ga 2p or Zn 2p shell and out of the cell, while the valence electrons relax, without spin, and the atoms and the other core electrons are held. That cost less the 1s level's depth is set against its mean over eight O, or two atoms of that metal, drawn at random from the perfect cell, and the difference is added to the initial-state shift. A defect's cell is aligned with the perfect one on the levels of the half of the atoms that lie furthest from the defect. The atoms described are any hydroxyl's O, the nearest metal to any H on metal and, where electrons are trapped, the nearby metal or pair of metals whose spheres gain most s electrons in r²SCAN. Beside an H, those must also match the metals that hold the electrons in our DFT code. If that leaves no O or no metal, the most changed one is added, which is that within 4 Å whose 1s level the defect moves most, up or down. In, Ga and Zn count as bonded to O within 2.65, 2.35 and 2.5 Å, and to H within 2.45, 2.2 and 2.25, and H to O within 1.3.", "film's_making": "The film is modelled by 8 cubic, periodic and stoichiometric cells of 168 atoms, with no surface and no hydrogen of their own. A learned potential cooled each from a melt, at 10 K/ps from 1,900 to 700 K, at no pressure. r²SCAN relaxed the cells to zero pressure, though a cube keeps a shear stress of about 1 GPa, and aged them: it put a vacancy (neutral, and +2) or a proton at each O, or a hydride beside each metal atom, relaxed, undid that and relaxed again, and kept any form that was over 0.04 eV lower with no O–O or metal–metal bond. A wider search can still find lower ones. A sputtered or ALD film isn't made so, and its structure may differ.", "known_errors": "An initial-state shift can have the wrong sign beside a defect: in our first 450 or so defects, r²SCAN's hole added 0.4 to 1.0 eV at a hydroxyl, and took 0.3 to 1.0 eV from a metal with trapped electrons, 0.2 ± 0.1 from a hydride's metal and 0.1 ± 0.2 from an O beside a vacancy. Beside a charged defect that was alone, with no free carriers, the shifts would be roughly 0.2 eV higher for each positive charge and lower for each negative one, which can be 100% of them, and that isn't added. The few drawn atoms leave the zero of the shifts with a hole unsure by about 0.04 eV, or 8% of a shift of 0.5 eV. In five defects' cells, a cutoff of 600 eV or four k-points moved r²SCAN's shifts by at most 0.01 eV, or 2% of their mean size. Between gases, such shifts were within about 5% of those of PySCF with all electrons, though each metal had only two or three gases. No larger cell was tried, and no second code has repeated a film.", "lab_check": "Against hydroxyls' measured O 1s shifts in eight crystalline hydroxides and oxyhydroxides, r²SCAN's were 14% (0.16 eV) off on average, mostly too small, which passes our bar of 25%. LAK's and HSE06's were 12% off. In amorphous InGaZnO₄, ZnGa₂O₄ and ZnAl₂O₄, seven separations of O 1s from a metal's line, less the same in that metal's own oxide, were 92% (0.23 eV) off in r²SCAN, which misses that bar, though the sources themselves scatter by 0.1 to 0.3 eV. The shifts of metal–metal bonds in GaSe and InSe had the right sign and were 33% too small, but are too few for a test. No shift at a vacancy or a hydride was checked.", "series": "XPS shifts: single H atoms in oxygen vacancies in amorphous InGaZnO₄", "cell": {"name": "cell 1, site 97", "atoms_with_no_defect": "In24 Ga24 Zn24 O96", "side_Å": 12.93, "film's_density_g/cm³": 5.84}, "charge": "−1", "hydrogen_is": "H on metal", "metals_about_the_vacant_site_in_the_perfect_film": "InGa2Zn", "atoms_within_4_Å_of_the_defect_or_described_below,_by_their_numbers_in_this_cell,_xyz_in_Å": "the vacant site: 0.19 0.09 -0.51; H 167: 0.00 0.00 0.00; Ga 32: -0.44 -0.42 1.53; Zn 66: -0.33 1.77 -0.47; Ga 30: 2.30 -0.54 -1.58; In 6: -1.27 -0.80 -2.32; O 152: -1.92 0.74 1.46; O 104: 0.84 -1.04 -2.74; O 74: 2.79 0.62 -0.15; O 134: 1.00 0.07 2.54; Ga 45: 2.05 1.14 1.46; Ga 26: 1.03 1.96 -2.51; O 128: 2.11 -2.08 -0.50; O 103: -0.91 -2.55 -1.20; O 90: 1.15 2.62 0.80; O 146: -0.97 -2.10 1.89; O 141: -2.97 -0.12 -1.31; O 80: 2.67 0.99 -2.72; Ga 28: -3.42 0.00 0.51; Zn 57: 0.89 -3.23 -1.36; O 148: -1.63 3.20 -0.69; O 142: -1.40 0.73 -3.77; In 1: -1.80 -3.35 0.47", "about_this_form": ["A wider search in r²SCAN has since found a lower form at this site and charge.", "In r²SCAN this form's highest filled level lies over the conduction edge or within 0.3 eV of it, so in a larger cell the band may take its electrons.", "The perfect film here is a lower form of the cell, to which the search for this defect led, though the drawn atoms are the first form's.", "Its H is bonded as at charge +1, and metals nearby trap the two further electrons. Except in Ga-rich films with no In, such forms nearly always lie over their site's form at +1 in HSE06, even with the Fermi level at the conduction edge.", "The film doesn't go back once this defect is undone, so its changes include a lasting rearrangement."], "atoms": [{"line": "O 1s of atom 128", "is": "the most changed O within 4 Å", "neighbours_(and_how_many_O_each_metal_has)": "Ga at 1.86 Å (5 O), Ga at 1.88 Å (5 O), Zn at 1.89 Å (4 O)", "from_the_defect_Å": 2.9, "in_the_perfect_film": "Ga at 1.91 Å (4 O), Ga at 1.97 Å (5 O), Zn at 2.02 Å (5 O), Ga at 2.04 Å (6 O)", "moved_from_there_Å": 0.41, "initial-state_shift_in_r²SCAN_eV": -0.51, "of_which_the_change_from_the_perfect_film_eV": -0.68, "shift_with_the_hole_eV": {"r²SCAN": -0.28, "LAK": -0.28, "HSE06": -0.3}}, {"line": "Ga 2p of atom 32", "is": "the nearest metal to an H on metal", "neighbours": "O at 1.79, 1.83 and 1.88 Å; H at 1.64 Å; nearest metal Ga at 2.94 Å", "from_the_defect_Å": 1.64, "in_the_perfect_film": "O at 1.80, 1.86, 1.91 and 1.92 Å; nearest metal Ga at 2.93 Å", "moved_from_there_Å": 1.35, "initial-state_shift_in_r²SCAN_eV": 0.22, "of_which_the_change_from_the_perfect_film_eV": 0.07, "shift_with_the_hole_eV": {"r²SCAN": -0.01, "LAK": -0.03, "HSE06": 0.01}}, {"line": "Ga 2p of atom 26", "is": "a metal with a share of the trapped electrons", "neighbours": "O at 1.92, 1.96 and 1.97 Å; nearest metal Zn at 2.46 Å", "from_the_defect_Å": 2.87, "in_the_perfect_film": "O at 1.83, 1.84, 1.84 and 1.87 Å; nearest metal Zn at 2.90 Å", "moved_from_there_Å": 1.41, "s_electrons_gained_in_r²SCAN": 0.15, "initial-state_shift_in_r²SCAN_eV": 0.26, "of_which_the_change_from_the_perfect_film_eV": 0.25, "shift_with_the_hole_eV": {"r²SCAN": -0.29, "LAK": -0.3, "HSE06": -0.33}}, {"line": "Zn 2p of atom 66", "is": "a metal with a share of the trapped electrons", "neighbours": "O at 1.94 and 2.13 Å; H at 1.86 Å; nearest metal Ga at 2.46 Å", "from_the_defect_Å": 1.75, "in_the_perfect_film": "O at 1.91, 1.95, 2.00 and 2.08 Å; nearest metal Ga at 3.07 Å", "moved_from_there_Å": 0.8, "s_electrons_gained_in_r²SCAN": 0.09, "initial-state_shift_in_r²SCAN_eV": 1.29, "of_which_the_change_from_the_perfect_film_eV": 1.32, "shift_with_the_hole_eV": {"r²SCAN": 0.53, "LAK": 0.5, "HSE06": 0.47}}], "other_atoms_within_4_Å": {"columns": "the atom (and its neighbours), its distance from the defect in Å, its initial-state shift in r²SCAN, and the change in that from the perfect film, in eV", "rows": ["Ga 30 (5 O, was 6 O) 2.45 0.07 -0.11", "In 6 (5 O, was 6 O) 2.48 0.16 0.41", "O 152 (InGa2, was InGaZn) 2.53 0.40 0.67", "O 104 (In2Ga, was In2GaZn) 2.59 0.07 0.27", "O 74 (Ga3) 2.68 -0.15 -0.08", "O 134 (InGa2) 2.73 0.24 0.01", "Ga 45 (4 O) 2.76 -0.05 0.00", "O 103 (In2Zn) 2.95 -0.39 0.25", "O 90 (InGaZn2) 2.98 0.61 0.03", "O 146 (InGaZn) 2.98 -0.05 0.11", "O 141 (In3Ga) 3.25 -0.14 0.03", "O 80 (InGa2) 3.44 0.08 -0.09", "Ga 28 (5 O) 3.45 0.28 0.22", "Zn 57 (4 O, was 5 O) 3.50 -0.13 -0.02", "O 148 (InGaZn) 3.60 -0.14 0.07", "O 142 (InGaZn) 3.67 0.03 0.15", "In 1 (5 O) 3.84 -0.18 0.28"]}, "initial-state_shifts_in_r²SCAN_of_the_cell's_95_O": {"mean_change_from_the_perfect_film_of_the_12_within_4_Å_eV": 0.06, "greatest_eV": {"here": 0.71, "at_the_same_sites_in_the_perfect_film": 0.89}, "number_over_+0.8_eV": {"here": 0, "at_the_same_sites_in_the_perfect_film": 1}}, "rough_addition_to_the_shifts_beside_the_defect_if_it_were_alone,_with_no_background_or_free_carriers,_as_a_point_charge_in_the_film's_calculated_static_permittivity_eV": -0.2, "mean_seconds_for_one_hole_on_16_vCPUs,_with_the_last_two_starting_from_r²SCAN's_orbitals": {"the start in PBEsol": 289, "r²SCAN": 424, "LAK": 496, "HSE06": 3578}, "run_times": ["r²SCAN ground state, with core levels and field gradients, in VASP, 2 runs (168 atoms): 633 to 739 s each on 16 vCPUs (AMD EPYC, Intel Xeon).", "single points with a core hole in r²SCAN, then LAK, then HSE06, in VASP, 4 runs (168 atoms): 3,387 to 6,203 s each on 16 vCPUs (Intel Xeon).", "LAK ground state, with core levels and field gradients, in VASP (168 atoms): 1,075 s on 16 vCPUs (AMD EPYC).", "HSE06 ground state, with core levels and field gradients, in VASP (168 atoms): 3,089 s on 16 vCPUs (Intel Xeon)."]}